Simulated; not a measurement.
{"fragment": "Si2", "formula": "Si2", "face": "γ-TiAl(110)", "about": "Part of a survey of atoms and small clusters of C, B, Si and P, some with N or O, which a precursor or co-reactant might leave in the thermal atomic layer deposition of TiAl on itself. The slab was cut from the crystal at rev-vdW-DF2's lattice (a = 2.808, c = 4.064 Å), and is 8.4 Å thick, with its lowest 57% of atoms held and Al outermost. Its indices are those of the usual four-atom cell, whose a is √2 times that one. In rev-vdW-DF2 it had the lowest surface energy, by only 1 to 3%, of 8 endings of 5 low-index faces that aren't polar, each in its smallest cell, at chemical potentials midway between those of the film's equilibria with its two neighbouring solids. In rev-vdW-DF2's tests of this slab with Cl, CO and an adatom, a finer k-mesh than the energies' moved an energy of adsorption by up to 0.02 eV (1.3%), a wider cell (where the site was the same) by 0.02 eV (1.4%), and more held layers by 0.09 eV (6.0%), where the percentages are of those energies' mean size. The film is taken to be this form of the crystal, though it may grow in another, or be amorphous. The clean slab has no moment in rev-vdW-DF2, but r²SCAN+rVV10 has a magnetic state that is 5 meV an atom lower, which isn't used.", "method": "Plane-wave PAW DFT. rev-vdW-DF2 made the structures and vibrations, from starts that learned potentials proposed, and r²SCAN+rVV10, optB88-vdW and RPBE are single points on those structures. optB88-vdW is close kin to rev-vdW-DF2, so their agreement shows little, and RPBE has no dispersion, so it binds large fragments too weakly. A star marks what is adsorbed. Each fragment is alone in its cell on a clean face, where a film that grows is crowded and rough. Energies are electronic, with no zero-point energy unless they say so. The slab is Al48Ti36, with its lowest 48 atoms held, in a cell of 1.37 nm² by 22.5 Å, with a dipole correction. Its k-mesh is 2×2 shifted for structures and 3×3 for energies, which are extrapolated from a Gaussian smearing of 0.2 eV. Each energy had a search for lower electronic states. rev-vdW-DF2's also tested for a magnet, and the other methods have spin only where it found one. Free molecules and solids were relaxed in rev-vdW-DF2 too, in cells and meshes of their own, and each method has one cutoff for them and the slab. Atoms count as bonded within 1.22 times the sum of their covalent radii plus 0.1 Å, and hollows of different stacking aren't told apart. Wavenumbers are with the slab held still, so by the reduced mass the stretch of a bond to one of its atoms is too low, by up to about half where that atom is much the lighter.", "search": "The learned potential PET-MAD relaxed 40 starts, which were made by docking it at random sites. It then tried 16 changes to the lowest. Another learned potential relaxed 48 more starts. DFT relaxed 2 of the proposed structures.", "known_errors": ["Against 9 binding energies of H, O and small molecules on Ru, Rh and Ir, derived from measurements, the mean absolute error was 0.33 eV (29% of the mean size) in rev-vdW-DF2, 0.49 (43%) in r²SCAN+rVV10, 0.33 (29%) in optB88-vdW and 0.29 (25%) in RPBE. In rev-vdW-DF2, all of them were too strong. RPBE's error is mostly that of NH₃ and two alkanes, which it binds too weakly or not at all. In rev-vdW-DF2, 7 differences between them of over 0.2 eV (0.61 on average) were 25% off, and 100% had the right sign. So rev-vdW-DF2 missed our pass mark (0.2 eV and 25%, with differences under 50% off and 85% right in sign). Trends between faces are barely tested. No measured case had a halogen, a precursor or a large ligand, or was on Mo or a compound.", "No measured case had B, Si, P, a bare cluster or a C–C scission, and the error in an energy of formation grows with each atom.", "A random 75 early fragments were searched again, about three times as hard and from another seed. In rev-vdW-DF2 that found a state over 0.1 eV lower (3% of a mean formation energy) in 6 of them, by at most 0.8 eV. The larger ones among them had had about 50 to 65 starts on PET-MAD, where later ones have 112."], "first_starts_that_became_something_else_on_PET-MAD": {"2 Si*": 1}, "formation_energy_eV": {"reaction": "2 SiH4(g) → Si2* + 4 H2(g)", "rev-vdW-DF2": -0.94, "r²SCAN+rVV10": -0.85, "optB88-vdW": -0.72, "RPBE": -0.49, "range": "0.45 eV, 60% of their mean size (0.22 eV without RPBE)", "signs": "agree"}, "formation_energy_per_atom_eV": {"rev-vdW-DF2": -0.47, "r²SCAN+rVV10": -0.43, "optB88-vdW": -0.36, "RPBE": -0.24}, "in_rev-vdW-DF2": {"bonded": "Si to 2 Al and 2 Ti (×2)", "bonds_to_the_slab_Å": {"Si1–Al(s)": [2.47, 2.47], "Si1–Ti(s)": [2.71, 2.76], "Si2–Al(s)": [2.47, 2.47], "Si2–Ti(s)": [2.71, 2.76]}, "own_bonds_Å": {"Si1–Si2": 2.39}, "bader_charge_e": -2.57, "bader_charges_e": {"Si1": -1.29, "Si2": -1.29}, "work_function_eV": {"clean": 4.29, "with_it": 4.5}, "d_band_centre_of_the_bonded_atoms_when_clean_eV": 1.13, "largest_move_of_a_slab_atom_Å": 0.25, "wavenumbers_cm-1": "110 180 215 278 286 340", "structure_Å": "Si1 0.00 0.00 1.04; Si2 -0.01 2.39 1.04; Ti(s) 0.00 -1.55 -1.24; Ti(s) 0.00 1.19 -1.39; Al(s) 2.26 -0.24 0.07; Al(s) -2.26 -0.22 0.07; Ti(s) -0.01 3.94 -1.24; Al(s) 2.26 2.61 0.07; Al(s) -2.27 2.62 0.07"}, "run_times": ["a search for a fragment's poses with the learned potential PET-MAD (86 atoms): 115 s on 16 vCPUs (AMD EPYC).", "relaxations with a learned potential, and not DFT (86 atoms): 7 s on one shared H100.", "rev-vdW-DF2 relaxation of a slab, 3 runs (84 to 86 atoms): 24 to 106 s each on 16 vCPUs (AMD EPYC, Intel Xeon).", "rev-vdW-DF2 single point on a slab, with a search for lower electronic states, 3 runs (84 to 86 atoms): 16 to 690 s each on 16 vCPUs (AMD EPYC, Intel Xeon).", "r²SCAN+rVV10 single point on a slab, with a search for lower electronic states, 2 runs (84 to 86 atoms): 80 to 94 s each on 16 vCPUs (AMD EPYC).", "optB88-vdW single point on a slab, with a search for lower electronic states, 2 runs (84 to 86 atoms): 35 to 41 s each on 16 vCPUs (AMD EPYC).", "RPBE single point on a slab, with a search for lower electronic states, 2 runs (84 to 86 atoms): 23 to 53 s each on 16 vCPUs (AMD EPYC, Intel Xeon).", "rev-vdW-DF2 force constants of an adsorbate by finite differences in the DFT code (86 atoms): 180 s on 16 vCPUs (Intel Xeon)."]}